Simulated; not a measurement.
{"formula": "AgZn6Ga2", "space_group": "Immm", "property": "relaxed structure and formation energy", "method": {"name": "r²SCAN", "program": "dft", "known_error": "On alloys and other crystals with few anions or none in our tests, it missed measured formation enthalpies by 0.05 eV per atom and volumes by 1.5% on average. Its competing phases and elements may have used any of our builds. Put on one zero, their energies agreed within 0.13 meV per atom in nine of ten, but about one magnetic run in fifty ended in another state."}, "notes": ["The hull is built from a list of measured and predicted phases of these elements, in the same method. Most of those were relaxed by a learned potential and then loosely by DFT, which in a few left the potential's cell as it was.", "In our tests the cohesive energies of 22 transition metals missed by 0.4 eV per atom on average, and a compound carries its elements' errors in proportion.", "The states at the Fermi level are averaged over about 0.1 eV.", "A label such as Zn1 counts that element's sites, in the structure's order.", "The formation energy is relative to fcc Ag, hcp Zn and α-Ga.", "Our list of phases has no other structure of this formula, so none was compared."], "structure": {"cell": {"a": 4.265, "b": 7.06, "c": 9.786}, "sites": [["Ag", "2a", 0, 0, 0], ["Zn", "4h", 0, 0.282, 0.5], ["Zn", "8l", 0, 0.3123, 0.1526], ["Ga", "4i", 0, 0, 0.2941]], "relaxed_in": "r²SCAN", "before_relaxation": {"source": "a calculated one from the Alexandria database", "space_group": "Immm", "cell": {"a": 4.685, "b": 7.116, "c": 9.066}, "sites": [["Ag", "2a", 0, 0, 0], ["Zn", "4h", 0, 0.312, 0.5], ["Zn", "8l", 0, 0.3169, 0.162], ["Ga", "4i", 0, 0, 0.3257]]}}, "values": {"formation_energy_eV_per_atom": 0.027, "energy_above_hull_meV_per_atom": 48, "cohesive_energy_eV_per_atom": 1.9, "band_gap_eV": 0.0, "states_at_fermi_level_per_eV_per_atom": 0.21, "unenhanced_sommerfeld_coefficient_mJ_per_K2_per_mol_of_atoms": 0.49, "density_g_per_cm3": 7.21, "volume_Å3_per_atom": 16.37, "magnetic_order": "none", "dimensions_of_bonding": 3, "is_polar": false, "nearest_neighbours_Å": {"Zn–Ga": 2.56, "Ag–Zn": 2.63}, "neighbours": {"Ag": "8 Zn (4 at 2.63 and 4 at 2.66 Å) and 2 Ga at 2.88 Å", "Zn1": "2 Ag at 2.63 Å, 5 Zn (4 at 2.69 and 1 at 3.08 Å) and 2 Ga at 2.83 Å", "Zn2": "3 Ga (2 at 2.56 and 1 at 2.60 Å), 6 Zn (1 at 2.65, 2 at 2.69 and 3 at 2.99 Å) and 1 Ag at 2.66 Å", "Ga": "8 Zn (4 at 2.56, 2 at 2.60 and 2 at 2.83 Å) and 1 Ag at 2.88 Å"}, "lowest_mixture_of_other_formulas": [{"formula": "AgZn5", "space_group": "P-62m", "share_of_atoms": 0.667, "formation_energy_eV_per_atom": -0.032, "structure_is_from": "OQMD"}, {"formula": "Ga", "share_of_atoms": 0.222}, {"formula": "Zn", "share_of_atoms": 0.111}], "energy_above_that_mixture_meV_per_atom": 48}, "notes_on_the_results": {"notes": ["DFT reaches this structure both by itself and after a learned potential has taken the relaxation's first steps. No distortion of lower symmetry was looked for, except any that an order of spins or orbitals brings, so the crystal may be unstable against one.", "No lower state came from starting with parallel spins."]}, "run_times": {"relaxation_and_ground_state": ["The learned potential PET-MAD, first guess at the structure, which DFT may not use (9 atoms): 17 s on 4 vCPUs (AMD EPYC).", "r²SCAN single point, 6 runs (9 atoms): from 9 s (72 k-points, spin-polarised) to 20 s (576 k-points) on 4 vCPUs (AMD EPYC), summing to 81 s.", "r²SCAN relaxation, 4 runs (9 atoms): from 7 s (288 k-points, 5 steps) to 20 s (256 k-points, 17 steps) on 16 vCPUs (AMD EPYC), summing to 49 s.", "r²SCAN relaxation (9 atoms, 96 k-points, 5 steps): 13 s on 4 vCPUs (AMD EPYC).", "r²SCAN single point with band energies (9 atoms, 288 k-points, bands at 244 k-points): 11 s on 16 vCPUs (AMD EPYC).", "Together these used 23 vCPU-minutes."]}}